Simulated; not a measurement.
{"formula": "Cs4GeCl6", "space_group": "R-3c", "property": "refractive index and optical absorption", "method": {"name": "r²SCAN+rVV10 by independent particles, moved to HSE06's gap, without excitons, local fields, phonons or spin–orbit coupling", "program": "dft", "known_error": "In our tests on 54 crystals with direct gaps over 1.2 eV, it missed the refractive index measured below the gap by 3% on average, while Abbe numbers were about a quarter too high, and absorption near the edge was often only half the measured."}, "notes": ["The onsets rest on HSE06's gap, which is too narrow in such halides, and leave out excitons, which lower a real edge and so take back part of that error. In our tests on five, that gap lay from 1.5 eV under the measured edge of absorption to 0.3 above it.", "The remaining notes are on the crystal's structure and ground state.", "The gap of a halide in r²SCAN+rVV10 is typically 25 to 35% too narrow, by our tests."], "structure": {"cell": {"a": 12.809, "c": 16.435}, "sites": [["Cs", "6a", 0, 0, 0.25], ["Cs", "18e", 0.3687, 0, 0.25], ["Ge", "6b", 0, 0, 0], ["Cl", "36f", 0.023, 0.1828, 0.4048]], "relaxed_in": "r²SCAN+rVV10", "starting_structure": "a guess, made by putting other elements into another crystal's structure, and relaxing or resizing it with learned potentials"}, "values": {"refractive_index_at_long_wavelengths": 1.75, "electronic_permittivity": 3.05, "refractive_index_at_589_nm": 1.79, "refractive_index_at_589_nm_by_polarisation": {"across c": 1.78, "along c": 1.79}, "birefringence_at_long_wavelengths": 0.01, "birefringence_at_589_nm": 0.011, "abbe_number": 27, "onset_of_direct_absorption_at_1_per_μm_eV": 4.79, "onset_above_band_gap_eV": 0.05, "onset_of_direct_absorption_at_10_per_μm_eV": 5.01, "direct_absorption_at_589_nm_per_μm": 0, "efficiency_of_an_ideal_solar_cell_0.5_μm_thick_by_direct_absorption_percent": 0.0}, "ground_state": {"method": "r²SCAN+rVV10", "program": "dft", "energy_above_hull_meV_per_atom": 25, "magnetic_order": "none"}, "notes_on_the_results": {"notes": ["Every transition is moved up by 0.69 eV, which makes the least direct gap 4.74 eV, as in HSE06. That is also its band gap.", "The transition across r²SCAN+rVV10's least direct gap, at Γ, is weak: its Kane energy 2|p|²/m is 0.52 eV, as a mean over polarisations (0.00 across c and 1.6 along c). The first transition at that point whose mean Kane energy is 1 eV or more lies 0.68 eV higher.", "Some polarisation reaches 1 per μm at 4.75 eV, and at 4.97 eV all of them do, a spread of 0.23 eV. By axis, it is first reached at 4.97 eV across c and 4.75 eV along c.", "Up to 12 eV, the mean ε₂, smoothed by 0.1 eV, has peaks of 4.6 at 5.2 eV, 6.2 at 7.0 eV and 3.1 at 10.1 eV."]}, "run_times": {"this_property": ["HSE06 single point (22 atoms, 2×2×2 k-mesh): 28 s on 16 vCPUs (Intel Xeon).", "r²SCAN+rVV10 single point with independent-particle optics (22 atoms, 3×3×3 k-mesh, 224 bands, k·p interpolation between the k-points): 1.7 min on 4 vCPUs (Intel Xeon).", "r²SCAN+rVV10 single point with independent-particle optics (22 atoms, 3×3×3 k-mesh, 1 k-point for the optics, 62 empty bands): 55 s on 4 vCPUs (Intel Xeon).", "Together these used 18 vCPU-minutes."]}}